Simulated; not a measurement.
{"formula": "Y2ZrNbN4", "space_group": "P2/m", "property": "electric field gradients and quadrupole couplings", "method": {"name": "r²SCAN", "program": "dft", "known_error": "In our tests on 74 crystals, 83 quadrupole couplings of various elements lay typically 10% from the measured ones, and within 25% four times in five, though small ones can be far off."}, "notes": ["The gradients are for atoms at rest. Vzz is the tensor's principal value of largest size. A coupling is the size of eQVzz/h, for the isotope's tabulated quadrupole moment Q (Stone, IAEA, INDC(NDS)-0833, 2021). A site's number counts its element's sites in the structure's order."], "caution": "Some of these results are doubtful; see the notes after them.", "structure": {"cell": {"a": 5.688, "b": 3.283, "c": 5.761, "beta": 109.22}, "sites": [["Y", "1a", 0, 0, 0], ["Y", "1e", 0.5, 0.5, 0], ["Zr", "1f", 0, 0.5, 0.5], ["Nb", "1g", 0.5, 0, 0.5], ["N", "2m", 0.2452, 0, 0.7297], ["N", "2n", 0.2594, 0.5, 0.2712]], "relaxed_in": "r²SCAN", "starting_structure": "a calculated one from the Alexandria database"}, "values": {"sites": {"Y1": {"Vzz_1e21_V_per_m2": -2.68, "asymmetry": 0.06}, "Y2": {"Vzz_1e21_V_per_m2": -2.92, "asymmetry": 0.02}, "Zr": {"Vzz_1e21_V_per_m2": -0.85, "asymmetry": 0.37, "isotope": "91Zr", "quadrupole_coupling_size_MHz": 3.61, "highest_NQR_line_MHz": 1.05}, "Nb": {"Vzz_1e21_V_per_m2": -1.8, "asymmetry": 0.87, "Vzz_axis": "at 47° to its shortest bond (to N)", "isotope": "93Nb", "quadrupole_coupling_size_MHz": 13.9, "highest_NQR_line_MHz": 2.17}, "N1": {"Vzz_1e21_V_per_m2": 0.76, "asymmetry": 0.54, "isotope": "14N", "quadrupole_coupling_size_MHz": 0.375, "highest_NQR_line_MHz": 0.333}, "N2": {"Vzz_1e21_V_per_m2": -0.76, "asymmetry": 0.36, "isotope": "14N", "quadrupole_coupling_size_MHz": 0.378, "highest_NQR_line_MHz": 0.317}}}, "ground_state": {"method": "r²SCAN", "program": "dft", "energy_above_hull_meV_per_atom": 59, "magnetic_order": "none"}, "notes_on_the_results": {"notes": ["By Löwdin's projections, Nb's d orbitals hold 3.74 electrons, and dxy + dx²−y² − (dxz + dyz)/2 − dz² is −0.16, with z along the axis of Vzz. These counts move charge from anions to cations, so they compare only between sites with like neighbours, and to about 0.03 electron. A positive imbalance makes Vzz more positive, but uneven p orbitals, which aren't counted, often outweigh it.", "At Y1, Y2, Zr, N1 and N2, a coarser mesh of k-points may change the gradient by up to a quarter, or by 0.04 × 10²¹ V/m² where it is small.", "Where the asymmetry is near 1, Vzz's sign and axis say little."]}, "run_times": {"this_property": ["r²SCAN single point with electric field gradients, 2 runs (8 atoms): 17 s (1,760 k-points) and 33 s (4,000 k-points) on 16 vCPUs (Intel Xeon).", "r²SCAN single point (8 atoms, 864 k-points): 13 s on 16 vCPUs (Intel Xeon).", "Together these used 17 vCPU-minutes."]}}